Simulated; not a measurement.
{"material": "amorphous SiO₂/largely crystalline HfO₂ with an oxide layer of 75% Tm and 25% In", "family": "dipole layers between amorphous silica and largely crystalline hafnia", "design": {"dopant": "Tm", "codopant": "In", "share": 25}, "added_cations_1e14_per_cm2": {"In": 1.81, "Tm": 5.44}, "method": "Learned potentials made this structure. NEP89 quenched the two films, and PET-MAD relaxed them, and then, with every mass set to 25 u, melted the middle of the stack at 5000 K, held it at 3200 K for 4.5 ps, cooled it to 1400 K in 9 ps and then to 100 K, and relaxed it. r²SCAN in our DFT code at 500 eV (PAW, Γ point, dipole correction) then relaxed it for up to 12 steps, towards 0.12 eV/Å. Atoms tagged 0 stayed where the potentials put them, and those tagged 2 moved as one body. The undoped stacks' and crystalline oxides' values were calculated beforehand in our DFT code, with the same PAW files. A threshold shift is the vacuum step of a blank, which is the same stack with a layer of HfO₂, less this stack's. The learned potential is poor for open 4f shells, so it melted Lu in place of Tm, and only the DFT relaxation tells the two apart. There Tm is trivalent, with its 4f electrons held in the core, so their levels are left out of the gap.", "check_against_measurements": "This method missed its check: for six elements, differences between mean shifts were 0.32 V off, where 0.25 was allowed and predicting no change gives 0.44. That supports a large change's direction, and not its size. The other quantities are unchecked. No measured shift was compared for In. No measured shift was compared for Tm.", "limits": "There is no silicon channel, gate metal or fixed charge, and the layer was put at the interface by hand. The potentials have no explicit long-range electrostatics. PET-MAD's energies favour large dipoles more than r²SCAN's do, so it probably exaggerates differences between layers. The slab's free faces can set its gap. The melt's height is fixed by an assumed volume for each oxide, which the added thickness mostly repeats.", "note": "This is one small glass. Its step scatters from glass to glass by 0.6 to 1.2 V, depending on the layer, so only the mean of many is a prediction. A state's shares are as our DFT code divides it among the atoms, and another division would give other shares.", "caution": "Some of these results are doubtful; see the notes after them.", "zero_of_the_shifts": "The blank only adds HfO₂ to HfO₂, which should shift nothing, yet its vacuum step lies 0.26 ± 0.05 V from that of the stack with no layer, for an unknown cause. So the zero of these shifts is unsure by about that much, and those from the blank were mostly more negative than the measured ones. This layer's mean shift is negative from the blank and positive from the stack with no layer, so the calculation doesn't show which way it moves a threshold.", "threshold_shift_of_all_cells_V": {"mean": -0.171, "standard_error": 0.075, "cells": 128, "mean_from_the_stack_with_no_layer": 0.094}, "r2SCAN": {"vacuum_step_hafnia_less_silica_eV": -2.115, "slab_gap_eV": 3.379, "highest_filled_state_shares": {"O": 0.95, "Si": 0.03, "Hf": 0.01, "In": 0.0, "Tm": 0.01}, "lowest_empty_state_shares": {"O": 0.52, "Si": 0.0, "Hf": 0.1, "In": 0.32, "Tm": 0.06}, "threshold_shift_V": 0.438, "largest_force_left_eV_per_angstrom": 0.105, "dopants": {"In": {"effective_coordination_number": 4.73, "oxygen_bond_angstrom": 2.143, "share_of_its_oxygens_on_Si": 0.38, "share_of_its_oxygens_on_Hf": 0.5}, "Tm": {"effective_coordination_number": 4.88, "oxygen_bond_angstrom": 2.195, "share_of_its_oxygens_on_Si": 0.32, "share_of_its_oxygens_on_Hf": 0.64}}, "Si_O_Si_bridges": 44, "oxygens_on_one_Si": 8, "O_O_bonds": 0}, "structure_from_the_learned_potentials": {"cell_angstrom": [10.5, 10.5, 29.0], "elements": "O O O O Si O O Si Si Si O O Si O O O O Si Si O O O O O Si Si O Si O O O O O Si Si Si O Si Si Si Si O O O O O O Si O O O O O O O O O O Si Si Si O O Si O O Si O O O Si O O O Hf O O Hf O O O Hf O O Hf O Hf Hf O O O O Hf Hf Hf O O O Hf Hf O O O O O O O Hf Hf Hf Hf O O Hf Hf O O O O Hf O O Hf Hf O Hf O Hf O O O Hf O O O O O O Hf O O O O O In O Tm O In O O O O O Tm Tm O Tm Tm O O O Tm O", "tags": "01001011111001110110111010011010100000000111001001101010000100000110111021211212122221222112111221122222221111111222111112112112121212122222121111111111111111111111", "positions_angstrom": [[6.782, 2.084, 7.447], [9.686, 8.415, 10.315], [2.41, 1.189, 8.244], [6.141, 0.869, 5.207], [1.209, 6.401, 11.934], [6.708, 7.78, 6.476], [5.332, 6.377, 11.807], [9.433, 2.308, 11.228], [10.124, 5.016, 9.729], [5.51, 7.362, 10.491], [0.584, 5.903, 13.303], [4.824, 8.987, 5.328], [7.979, 6.825, 6.894], [5.195, 4.596, 15.756], [4.892, 6.412, 9.322], [1.16, 8.08, 11.893], [10.348, 5.186, 8.129], [2.34, 0.232, 9.689], [8.525, 7.422, 9.809], [9.706, 1.882, 7.85], [10.42, 2.123, 12.482], [6.126, 2.9, 13.795], [8.838, 5.883, 10.193], [5.014, 4.557, 7.644], [5.061, 10.481, 10.889], [10.426, 5.354, 6.514], [1.465, 5.712, 6.062], [7.741, 2.766, 13.477], [2.368, 9.234, 9.085], [2.702, 5.34, 8.34], [9.928, 3.515, 10.242], [10.083, 3.88, 5.957], [0.868, 5.694, 10.541], [9.359, 0.531, 8.684], [7.016, 2.098, 5.834], [4.957, 0.007, 5.936], [5.346, 5.989, 5.386], [6.513, 0.741, 8.304], [1.21, 9.049, 7.968], [5.143, 7.518, 5.995], [9.977, 2.309, 6.303], [7.07, 7.748, 10.375], [7.995, 1.354, 14.318], [4.145, 4.413, 13.225], [9.336, 6.486, 6.018], [7.905, 10.429, 8.323], [3.573, 0.627, 10.614], [2.366, 6.455, 7.213], [0.948, 1.643, 5.968], [4.842, 8.846, 10.646], [6.005, 0.797, 9.827], [7.331, 5.355, 7.083], [9.601, 9.715, 12.516], [8.602, 1.874, 5.494], [4.007, 4.345, 10.502], [1.222, 7.476, 7.758], [6.362, 3.542, 5.434], [3.753, 7.246, 6.859], [2.174, 0.802, 6.648], [4.12, 5.295, 11.886], [5.979, 4.816, 6.364], [10.334, 9.829, 8.243], [5.356, 10.391, 7.533], [4.13, 4.898, 8.961], [1.809, 9.721, 6.62], [2.85, 6.317, 12.105], [4.86, 3.678, 14.498], [3.577, 0.885, 5.828], [9.282, 1.023, 10.215], [4.013, 2.307, 14.898], [0.085, 9.27, 11.366], [8.545, 7.534, 8.214], [7.715, 5.582, 21.966], [0.845, 1.981, 17.982], [2.463, 6.702, 22.263], [4.185, 9.553, 18.099], [1.006, 4.804, 18.724], [9.465, 1.45, 22.264], [4.086, 6.976, 17.88], [7.713, 8.109, 21.774], [9.175, 4.255, 19.365], [4.213, 4.118, 23.363], [4.205, 2.861, 21.78], [5.964, 8.074, 23.726], [2.463, 1.453, 22.264], [9.655, 7.497, 16.363], [5.965, 6.7, 22.258], [4.213, 9.367, 23.361], [2.466, 5.268, 23.793], [9.528, 4.464, 16.628], [6.151, 4.031, 19.119], [0.71, 8.108, 21.777], [7.526, 7.958, 19.647], [2.397, 0.371, 18.567], [4.402, 2.975, 19.559], [5.967, 5.266, 23.786], [0.712, 2.859, 21.782], [2.529, 7.682, 15.81], [0.701, 8.904, 16.388], [5.964, 1.45, 22.263], [9.464, 2.823, 23.734], [2.461, 8.075, 23.732], [5.964, 0.014, 23.789], [2.465, 0.016, 23.79], [4.213, 0.336, 21.97], [7.713, 2.858, 21.778], [5.863, 6.842, 20.103], [9.664, 5.845, 17.947], [7.749, 2.885, 19.632], [0.508, 3.085, 19.648], [4.205, 8.138, 19.671], [2.511, 6.906, 20.148], [2.559, 9.461, 20.026], [0.713, 9.364, 23.361], [7.714, 9.363, 23.359], [9.464, 0.013, 23.791], [2.416, 1.984, 20.053], [2.231, 0.128, 16.592], [5.913, 9.358, 19.873], [6.058, 0.234, 18.36], [0.989, 7.14, 17.918], [7.714, 0.334, 21.972], [2.411, 5.654, 17.503], [4.428, 8.59, 16.289], [9.463, 8.072, 23.729], [0.937, 8.157, 19.7], [9.527, 7.26, 19.992], [7.715, 4.116, 23.359], [6.02, 1.613, 20.089], [9.463, 5.266, 23.788], [6.02, 10.208, 16.325], [0.714, 4.115, 23.366], [0.636, 9.664, 18.386], [5.963, 2.826, 23.731], [4.19, 9.371, 14.449], [0.714, 0.332, 21.971], [0.716, 5.58, 21.972], [2.462, 2.825, 23.736], [9.466, 6.699, 22.259], [4.205, 8.11, 21.776], [9.487, 1.787, 20.167], [4.213, 5.584, 21.971], [7.76, 9.403, 18.273], [7.717, 6.573, 18.12], [10.061, 0.586, 13.925], [5.535, 0.269, 12.366], [7.873, 8.641, 16.341], [0.29, 2.194, 15.231], [9.426, 1.688, 16.784], [7.688, 1.721, 17.947], [9.515, 10.208, 16.034], [1.036, 9.492, 14.464], [6.034, 7.476, 16.157], [3.684, 4.38, 18.375], [10.43, 4.379, 14.678], [2.229, 2.303, 16.112], [1.914, 4.481, 15.997], [2.524, 8.306, 13.758], [5.53, 0.702, 14.349], [1.062, 10.476, 10.739], [7.94, 2.584, 11.862], [8.526, 4.018, 14.026], [5.768, 5.594, 17.539], [4.229, 1.564, 18.16]]}, "structure_after_r2SCAN": {"cell_angstrom": [10.5, 10.5, 29.0], "elements": "O O O O Si O O Si Si Si O O Si O O O O Si Si O O O O O Si Si O Si O O O O O Si Si Si O Si Si Si Si O O O O O O Si O O O O O O O O O O Si Si Si O O Si O O Si O O O Si O O O Hf O O Hf O O O Hf O O Hf O Hf Hf O O O O Hf Hf Hf O O O Hf Hf O O O O O O O Hf Hf Hf Hf O O Hf Hf O O O O Hf O O Hf Hf O Hf O Hf O O O Hf O O O O O O Hf O O O O O In O Tm O In O O O O O Tm Tm O Tm Tm O O O Tm O", "tags": "01001011111001110110111010011010100000000111001001101010000100000110111021211212122221222112111221122222221111111222111112112112121212122222121111111111111111111111", "positions_angstrom": [[6.782, 2.084, 7.447], [9.728, 8.394, 10.324], [2.41, 1.189, 8.244], [6.141, 0.869, 5.207], [1.309, 6.459, 11.86], [6.708, 7.78, 6.476], [5.419, 6.372, 11.792], [9.562, 2.33, 11.167], [10.176, 5.04, 9.721], [5.547, 7.365, 10.476], [0.664, 5.96, 13.208], [4.824, 8.987, 5.328], [7.979, 6.825, 6.894], [5.388, 4.699, 15.643], [4.884, 6.425, 9.327], [1.292, 8.127, 11.816], [10.348, 5.186, 8.129], [2.367, 0.231, 9.67], [8.56, 7.413, 9.807], [9.706, 1.882, 7.85], [10.576, 2.144, 12.399], [6.328, 3.014, 13.689], [8.872, 5.874, 10.206], [5.014, 4.557, 7.644], [5.093, 10.489, 10.871], [10.426, 5.354, 6.514], [1.465, 5.712, 6.062], [7.936, 2.836, 13.406], [2.389, 9.233, 9.068], [2.702, 5.34, 8.34], [10.074, 3.519, 10.186], [10.083, 3.88, 5.957], [0.929, 5.753, 10.482], [9.359, 0.531, 8.684], [7.016, 2.098, 5.834], [4.957, 0.007, 5.936], [5.346, 5.989, 5.386], [6.513, 0.741, 8.304], [1.21, 9.049, 7.968], [5.143, 7.518, 5.995], [9.977, 2.309, 6.303], [7.101, 7.764, 10.358], [8.153, 1.391, 14.194], [4.235, 4.426, 13.185], [9.336, 6.486, 6.018], [7.905, 10.429, 8.323], [3.591, 0.605, 10.622], [2.366, 6.455, 7.213], [0.948, 1.643, 5.968], [4.863, 8.843, 10.681], [6.005, 0.825, 9.812], [7.331, 5.355, 7.083], [9.708, 9.701, 12.523], [8.602, 1.874, 5.494], [4.051, 4.324, 10.49], [1.222, 7.476, 7.758], [6.362, 3.542, 5.434], [3.753, 7.246, 6.859], [2.174, 0.802, 6.648], [4.2, 5.298, 11.845], [5.979, 4.816, 6.364], [10.334, 9.829, 8.243], [5.356, 10.391, 7.533], [4.13, 4.898, 8.961], [1.809, 9.721, 6.62], [2.947, 6.34, 12.041], [5.062, 3.743, 14.412], [3.577, 0.885, 5.828], [9.322, 1.022, 10.211], [4.288, 2.348, 14.835], [0.154, 9.266, 11.338], [8.545, 7.534, 8.214], [8.058, 5.78, 21.814], [1.164, 2.097, 17.87], [2.806, 6.9, 22.11], [4.495, 9.686, 17.973], [1.338, 4.953, 18.547], [9.808, 1.648, 22.112], [4.405, 7.111, 17.733], [8.056, 8.307, 21.622], [9.51, 4.414, 19.248], [4.556, 4.316, 23.21], [4.548, 3.059, 21.627], [6.306, 8.272, 23.573], [2.806, 1.651, 22.112], [10.014, 7.585, 16.236], [6.308, 6.898, 22.105], [4.555, 9.565, 23.208], [2.809, 5.466, 23.64], [9.797, 4.644, 16.534], [6.488, 4.17, 18.942], [1.053, 8.306, 21.624], [7.861, 8.124, 19.5], [2.728, 0.501, 18.454], [4.728, 3.126, 19.387], [6.309, 5.464, 23.634], [1.054, 3.057, 21.629], [2.845, 7.749, 15.645], [1.053, 9.005, 16.251], [6.307, 1.649, 22.11], [9.807, 3.021, 23.582], [2.804, 8.273, 23.58], [6.306, 0.213, 23.637], [2.807, 0.215, 23.638], [4.556, 0.534, 21.818], [8.056, 3.056, 21.626], [6.202, 7.004, 19.95], [10.007, 6.018, 17.814], [8.078, 3.045, 19.481], [0.835, 3.255, 19.5], [4.533, 8.277, 19.52], [2.852, 7.07, 20.017], [2.884, 9.615, 19.899], [1.056, 9.562, 23.209], [8.057, 9.561, 23.207], [9.807, 0.211, 23.639], [2.755, 2.143, 19.914], [2.529, 0.206, 16.477], [6.242, 9.515, 19.734], [6.384, 0.359, 18.22], [1.364, 7.291, 17.775], [8.057, 0.532, 21.82], [2.739, 5.776, 17.291], [4.74, 8.684, 16.167], [9.806, 8.27, 23.576], [1.269, 8.302, 19.552], [9.862, 7.41, 19.853], [8.058, 4.315, 23.207], [6.35, 1.776, 19.943], [9.805, 5.464, 23.636], [6.33, 10.261, 16.218], [1.057, 4.313, 23.213], [0.941, 9.8, 18.257], [6.305, 3.024, 23.578], [4.495, 9.458, 14.348], [1.057, 0.53, 21.819], [1.058, 5.779, 21.82], [2.805, 3.023, 23.584], [9.808, 6.898, 22.107], [4.548, 8.309, 21.624], [9.822, 1.944, 20.012], [4.556, 5.782, 21.819], [8.099, 9.557, 18.132], [8.045, 6.794, 17.937], [10.27, 0.629, 13.836], [5.647, 0.312, 12.304], [8.18, 8.642, 16.226], [0.516, 2.248, 15.142], [9.767, 1.654, 16.758], [7.993, 1.85, 17.809], [9.817, 10.252, 15.898], [1.347, 9.592, 14.32], [6.322, 7.543, 15.993], [4.016, 4.539, 18.222], [10.645, 4.435, 14.6], [2.488, 2.374, 15.977], [2.186, 4.552, 15.846], [2.847, 8.414, 13.575], [5.843, 0.784, 14.264], [1.089, 10.494, 10.708], [8.096, 2.682, 11.794], [8.728, 4.057, 13.998], [6.081, 5.724, 17.382], [4.538, 1.704, 18.009]]}, "notes_on_the_results": {"known_limit": "Where our DFT code holds a lanthanide's 4f shell in the core, it uses pslibrary's PAW files with an added f projector. That projector was set by agreement with VASP, so a repeat in VASP isn't wholly independent. "}, "run_times": ["melt and quench of 2 cells with the learned potential PET-MAD, 64 runs (164 atoms): 2,062 to 6,628 s each on 4 vCPUs (AMD EPYC, Intel Xeon).", "r²SCAN relaxation in our DFT code, 128 runs (164 atoms): 166 to 1,168 s each on 16 vCPUs (AMD EPYC, Intel Xeon).", "HSE06 single point in our DFT code, 4 runs (164 atoms): 522 to 1,091 s each on 16 vCPUs (AMD EPYC, Intel Xeon)."]}